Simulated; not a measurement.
{"formula": "Na2ZnS2", "space_group": "Ibam", "property": "phonon spectrum", "method": {"name": "harmonic phonons by finite displacements in r²SCAN", "program": "The DFT code for the forces and phonopy 4.13 for the interpolation, with our own scripts for the force constants and sums", "known_error": "In our tests of r²SCAN on insulators without moments, the highest optical frequency at Γ, without any longitudinal shift, was typically 1.3% from the measured one (91 crystals) and the entropy at 298 K 1.2% (62), with nine in ten within about 6 and 4%, but one soft polar mode was 30% too low."}, "notes": ["The force constants are from frozen waves at 5 distinct wavevectors, on a superlattice that is at least 11 Å across.", "The LO–TO splitting is from Born charges and ε∞ found by perturbation theory with r²SCAN.", "The optical frequencies at Γ are without the shift of the longitudinal modes.", "The sums over the modes are given whether or not the crystal survives to each temperature, and leave out anharmonicity and thermal expansion.", "An instability between the calculated wavevectors could be missed, as could a weak one to a uniform strain.", "The Debye temperature is that of a Debye spectrum with the same mean frequency, and can lie far from the usual one, which rests on the sound waves.", "The dispersion's lines are in the reciprocal axes of the conventional cell, and run from Γ up to the wave that doubles the primitive cell. A point with * is interpolated, which is least sure for the lowest branches, and can make a real mode imaginary. At ζ = 0 the longitudinal modes have their shift for that direction.", "Wavevectors q are in the reciprocal axes of the conventional cell. After ≡ comes the shortest equivalent one.", "The remaining notes are on the crystal's structure and ground state.", "The gap in r²SCAN is typically 20 to 30% too narrow, by our tests."], "structure": {"cell": {"a": 6.377, "b": 11.155, "c": 5.863}, "sites": [["Na", "8j", 0.1532, 0.3578, 0], ["Zn", "4a", 0, 0, 0.25], ["S", "8j", 0.2136, 0.1116, 0]], "relaxed_in": "r²SCAN", "starting_structure": "a calculated one from the Materials Project"}, "values": {"has_imaginary_modes": false, "highest_frequency_cm-1": 335, "optical_frequencies_at_gamma_cm-1": [78, 87, 96, 119, 121, 122, 130, 140, 141, 145, 147, 155, 160, 167, 167, 202, 203, 210, 211, 213, 230, 243, 261, 273, 277, 317, 320], "highest_longitudinal_frequency_at_gamma_cm-1": 333, "frequencies_at_zone_boundary_cm-1": {"q = (0, 0, 1) ≡ (0, 1, 0)": [47, 49, 64, 80, 84, 96, 97, 115, 121, 123, 134, 142, 144, 148, 164, 174, 176, 181, 188, 197, 201, 217, 219, 226, 237, 267, 293, 314, 314, 322], "q = (1/2, 1/2, 0)": [50, 58, 63, 71, 82, 86, 93, 101, 108, 116, 130, 132, 142, 148, 168, 169, 189, 197, 206, 207, 211, 219, 220, 224, 246, 261, 271, 313, 322, 334], "q = (0, 1/2, 1/2)": [60, 60, 82, 82, 93, 93, 115, 115, 119, 119, 128, 128, 143, 143, 163, 163, 172, 172, 192, 192, 201, 201, 240, 240, 270, 270, 301, 301, 313, 313], "q = (1/2, 0, 1/2)": [70, 70, 75, 75, 78, 78, 96, 96, 112, 112, 123, 123, 127, 127, 175, 175, 194, 194, 199, 199, 202, 202, 247, 247, 269, 269, 294, 294, 313, 313]}, "dispersion_cm-1": {"(ζ, 0, 0)": {"ζ = 0": [0, 0, 0, 78, 87, 96, 119, 121, 122, 130, 140, 141, 145, 147, 155, 160, 167, 202, 203, 208, 211, 213, 215, 230, 243, 261, 273, 317, 320, 330], "ζ = 1/2*": [48, 55, 65, 71, 82, 87, 96, 104, 105, 106, 125, 132, 142, 148, 169, 182, 190, 190, 206, 212, 213, 215, 220, 225, 244, 261, 274, 311, 326, 328], "ζ = 1": [47, 49, 64, 80, 84, 96, 97, 115, 121, 123, 134, 142, 144, 148, 164, 174, 176, 181, 188, 197, 201, 217, 219, 226, 237, 267, 293, 314, 314, 322]}, "(0, ζ, 0)": {"ζ = 0": [0, 0, 0, 78, 87, 96, 119, 121, 122, 130, 141, 141, 145, 147, 155, 160, 167, 167, 202, 210, 211, 213, 221, 230, 243, 261, 277, 317, 320, 333], "ζ = 1/2*": [33, 35, 66, 70, 93, 93, 96, 120, 127, 127, 128, 141, 148, 149, 159, 169, 172, 173, 193, 203, 208, 215, 223, 223, 240, 265, 286, 316, 317, 328], "ζ = 1": [47, 49, 64, 80, 84, 96, 97, 115, 121, 123, 134, 142, 144, 148, 164, 174, 176, 181, 188, 197, 201, 217, 219, 226, 237, 267, 293, 314, 314, 322]}, "(0, 0, ζ)": {"ζ = 0": [0, 0, 0, 78, 96, 118, 119, 121, 122, 130, 140, 141, 145, 147, 155, 160, 167, 167, 202, 203, 210, 213, 230, 243, 261, 273, 277, 308, 317, 320], "ζ = 1/2*": [54, 57, 75, 89, 91, 103, 107, 114, 116, 120, 131, 131, 137, 148, 161, 165, 168, 177, 190, 193, 198, 203, 237, 242, 273, 284, 290, 297, 310, 317], "ζ = 1": [47, 49, 64, 80, 84, 96, 97, 115, 121, 123, 134, 142, 144, 148, 164, 174, 176, 181, 188, 197, 201, 217, 219, 226, 237, 267, 293, 314, 314, 322]}}, "density_of_states": {"bin_width_cm-1": 20, "percent_of_modes": [0, 1, 4, 7, 10, 10, 11, 4, 8, 10, 8, 4, 5, 5, 3, 7, 3]}, "mean_frequency_cm-1": 172, "mean_frequency_by_element_cm-1": {"Na": 144, "Zn": 148, "S": 211}, "debye_temperature_of_the_mean_frequency_K": 329, "widest_gap_cm-1": 0, "zero_point_energy_meV_per_atom": 31.9, "vibrational_free_energy_meV_per_atom": {"50 K": 31, "100 K": 27, "200 K": 8, "298 K": -21, "600 K": -155, "1000 K": -393}, "vibrational_entropy_J_per_K_mol_atoms": {"50 K": 3.6, "100 K": 11.4, "200 K": 24.5, "298 K": 33.5, "600 K": 50.4, "1000 K": 63.0}, "isochoric_heat_capacity_J_per_K_mol_atoms": {"50 K": 7.2, "100 K": 15.5, "200 K": 21.6, "298 K": 23.3, "600 K": 24.5, "1000 K": 24.8}, "isochoric_specific_heat_at_298_K_J_per_g_K": 0.665, "mean_on_site_force_constant_N_per_m": {"Na": 32, "Zn": 111, "S": 97}, "rms_displacement_along_one_axis_at_298_K_Å": {"Na": 0.162, "Zn": 0.12, "S": 0.122}, "rms_displacement_along_one_axis_at_0_K_Å": {"Na": 0.077, "Zn": 0.049, "S": 0.058}, "rms_displacement_by_axis_at_298_K_Å": {"Na": {"a": 0.155, "b": 0.14, "c": 0.188}, "Zn": {"a": 0.118, "b": 0.133, "c": 0.11}, "S": {"a": 0.127, "b": 0.121, "c": 0.118}}}, "ground_state": {"method": "r²SCAN", "program": "dft", "energy_above_hull_meV_per_atom": 10, "magnetic_order": "none"}, "notes_on_the_results": {"notes": ["The zone's boundary is listed only where a wave doubles the cell. The softest mode there has 44% of its kinetic energy on Zn, 34% on S and 22% on Na, and moves the atoms mostly along c. Zn moves furthest.", "The spectrum has no gap wider than 6 cm⁻¹."]}, "run_times": {"this_property": ["r²SCAN single point, 11 runs (10 atoms, 128 k-points): 12 to 26 s each on 4 vCPUs (AMD EPYC), summing to 3.3 min.", "r²SCAN single point, 31 runs (20 atoms, 64 k-points): 12 to 17 s each on 16 vCPUs (AMD EPYC), summing to 7.3 min.", "r²SCAN DFPT permittivity and Born charges with their ground state (10 atoms, 48 k-points, further k-points of its own for the field's response): 11 s on 16 vCPUs (AMD EPYC).", "phonopy, phonon spectrum and thermal properties from given force constants (10 atoms): 3 s on 4 vCPUs (AMD EPYC).", "phonopy, phonon density of states from given force constants (10 atoms): 2 s on 4 vCPUs (AMD EPYC).", "phonopy, phonon dispersion from given force constants (10 atoms): 1 s on 4 vCPUs (AMD EPYC).", "Together these used 2.2 vCPU-hours."]}}